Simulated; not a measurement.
{"formula": "Cs2RuO2F4", "space_group": "C2/m", "property": "relaxed structure and formation energy", "method": {"name": "r²SCAN", "program": "dft", "known_error": "On oxides and halides in our tests, it missed measured formation enthalpies by 0.07 eV per atom and volumes by 1% on average. Its competing phases and elements may have used any of our builds. Put on one zero, their energies agreed within 0.13 meV per atom in nine of ten, but about one magnetic run in fifty ended in another state."}, "notes": ["A learned potential took the relaxation's first steps, and DFT finished it. No distortion of lower symmetry was looked for, except any that an order of spins or orbitals brings, so the crystal may be unstable against one.", "The hull is built from a list of measured and predicted phases of these elements, in the same method. Most of those were relaxed by a learned potential and then loosely by DFT, which in a few left the potential's cell as it was.", "In our tests the cohesive energies of 22 transition metals missed by 0.4 eV per atom on average, and a compound carries its elements' errors in proportion.", "The formation energy is relative to bcc Cs, hcp Ru, O₂ molecules and F₂ molecules.", "Our list of phases has no other structure of this formula, so none was compared.", "The gap in r²SCAN is typically 20 to 30% too narrow, by our tests."], "structure": {"cell": {"a": 10.627, "b": 6.347, "c": 4.978, "beta": 90.18}, "sites": [["Cs", "4i", 0.3381, 0, 0.7037], ["Ru", "2a", 0, 0, 0], ["O", "4i", 0.1251, 0, 0.2184], ["F", "8j", 0.0829, 0.2263, 0.7923]], "relaxed_in": "r²SCAN", "before_relaxation": {"source": "a calculated one from the Alexandria database", "space_group": "C2/m", "cell": {"a": 10.782, "b": 6.463, "c": 5.14, "beta": 90.61}, "sites": [["Cs", "4i", 0.3383, 0, 0.7033], ["Ru", "2a", 0, 0, 0], ["O", "4i", 0.1235, 0, 0.2216], ["F", "8j", 0.085, 0.2261, 0.7992]]}}, "values": {"formation_energy_eV_per_atom": -2.171, "energy_above_hull_meV_per_atom": 0, "cohesive_energy_eV_per_atom": 4.04, "band_gap_eV": 1.42, "gap_is_direct": true, "least_direct_gap_eV": 1.42, "density_g_per_cm3": 4.7, "volume_Å3_per_atom": 18.66, "magnetic_order": "none", "dimensions_of_bonding": 3, "is_polar": false, "nearest_neighbours_Å": {"Ru–O": 1.71, "Ru–F": 1.98, "Cs–F": 3.1}, "neighbours": {"Cs": "8 F (2 at 3.10, 2 at 3.14 and 4 at 3.16 Å) and 4 O (2 at 3.22, 1 at 3.31 and 1 at 3.43 Å) [distorted CsF₈O₄ anticuboctahedron]", "Ru": "2 O at 1.71 Å (180° apart) and 4 F at 1.98 Å [RuO₂F₄ octahedron, uneven bonds, angles 87 to 93°]", "O": "1 Ru at 1.71 Å and 4 Cs (2 at 3.22, 1 at 3.31 and 1 at 3.43 Å)", "F": "1 Ru at 1.98 Å and 4 Cs (1 at 3.10, 1 at 3.14 and 2 at 3.16 Å)"}, "shortest_distances_of_other_pairs_Å": {"Cs–Ru": 3.89, "Cs–Cs": 4.0}, "lowest_mixture_of_other_formulas": [{"formula": "Cs2RuF6", "space_group": "P-3m1", "share_of_atoms": 0.5, "formation_energy_eV_per_atom": -2.616, "structure_is_by_analogy": true}, {"formula": "CsRu2O5F", "space_group": "I4_1md", "share_of_atoms": 0.25, "formation_energy_eV_per_atom": -1.48, "structure_is_from": "our own calculations"}, {"formula": "CsF", "space_group": "Fm-3m", "share_of_atoms": 0.167, "formation_energy_eV_per_atom": -2.856, "structure_is_from": "the Materials Project"}, {"formula": "O2", "space_group": "C2/m", "share_of_atoms": 0.083, "formation_energy_eV_per_atom": -0.028, "structure_is_from": "the Materials Project"}], "energy_above_that_mixture_meV_per_atom": -14}, "notes_on_the_results": {"notes": ["The relaxed crystal is itself among the listed phases, one from Alexandria.", "No moments survive from a start with parallel spins.", "The band gap is direct, at the zone-boundary point k = (0.5, 0.5, −0.5). The valence bands are as high at a point near k = (0, 0.4, 0.33), to within 0.01 eV. Here k is in the reciprocal axes of the conventional cell."]}, "run_times": {"relaxation_and_ground_state": ["The learned potential PET-MAD, first guess at the structure, which DFT may not use (9 atoms): 11 s on 4 vCPUs (AMD EPYC).", "r²SCAN single point, 2 runs (9 atoms): 13 s (50 k-points, spin-polarised) and 16 s (240 k-points) on 4 vCPUs (Intel Xeon).", "r²SCAN relaxation (9 atoms, 50 k-points, 5 steps): 15 s on 4 vCPUs (Intel Xeon).", "r²SCAN single point with band energies, 2 runs (9 atoms, 50 k-points): 10 s (bands at 22 k-points) and 15 s (bands at 108 k-points) on 4 vCPUs (Intel Xeon).", "Together these used 5.3 vCPU-minutes."]}}